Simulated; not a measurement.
{"formula": "Hg3CrO2F6", "space_group": "C2/m", "property": "relaxed structure and formation energy", "method": {"name": "r²SCAN+U+rVV10 (U = 1 eV on Cr)", "program": "dft", "known_error": "On oxides and halides with a U in our tests, it missed measured formation enthalpies by 0.03 eV per atom and volumes by 2% on average; but in 131 F-rich crystals, r²SCAN+rVV10, mostly without a U, made every volume smaller than the measured one, by 6% on average. Its competing phases and elements may have used any of our builds. Put on one zero, their energies agreed within 0.13 meV per atom in nine of ten, but about one magnetic run in fifty ended in another state."}, "notes": ["A learned potential took the relaxation's first steps, and DFT finished it. No distortion of lower symmetry was looked for, except any that an order of spins or orbitals brings, so the crystal may be unstable against one.", "The values with spin–orbit coupling rest on a further run, with no atom moved and the spins started along c. All the others leave it out.", "The hull is built from a list of measured and predicted phases of these elements, in the same method. Most of those were relaxed by a learned potential and then loosely by DFT, which in a few left the potential's cell as it was.", "The energies of the metals with a U, and of O₂, F₂ and Cl₂, each have a shift that is fitted to measured formation enthalpies.", "In our tests on fluorides of Cr and Co, the method favoured the metal's higher valence by about 0.2 eV per metal atom, which bears on the energy above the hull.", "A label such as Hg1 counts that element's sites, in the structure's order.", "Our list of phases has no other structure of this formula, so none was compared.", "Its gap is called direct or indirect in the zone of the magnetic cell, which is twice as large as the crystal's primitive cell and folds its bands.", "In our tests on five chlorides and bromides, the gap in r²SCAN with a U was up to 1.5 eV too narrow. We have tested no fluoride, whose gap may be several eV too narrow.", "r²SCAN+U+rVV10 can choose the wrong magnetic order, or give one to a crystal that really has none."], "caution": "Some of these results are doubtful; see the notes after them.", "structure": {"cell": {"a": 12.266, "b": 6.784, "c": 4.518, "beta": 107.07}, "sites": [["Hg", "2a", 0, 0, 0], ["Hg", "4e", 0.25, 0.25, 0], ["Cr", "2d", 0, 0.5, 0.5], ["O", "4i", 0.1704, 0, 0.0769], ["F", "4i", 0.4128, 0, 0.0988], ["F", "8j", 0.0929, 0.3042, 0.428]], "relaxed_in": "r²SCAN+U+rVV10 (U = 1 eV on Cr)", "before_relaxation": {"source": "a calculated one from the Alexandria database", "space_group": "C2/m", "cell": {"a": 12.649, "b": 6.899, "c": 4.921, "beta": 109.15}, "sites": [["Hg", "2a", 0, 0, 0], ["Hg", "4e", 0.25, 0.25, 0], ["Cr", "2d", 0, 0.5, 0.5], ["O", "4i", 0.1693, 0, 0.0702], ["F", "4i", 0.4096, 0, 0.1069], ["F", "8j", 0.0909, 0.3072, 0.4353]]}}, "values": {"formation_energy_eV_per_atom": -1.723, "energy_above_hull_meV_per_atom": 44, "band_gap_eV": 0.95, "gap_is_direct": false, "least_direct_gap_eV": 0.98, "density_g_per_cm3": 7.39, "volume_Å3_per_atom": 14.98, "magnetic_order": "antiferromagnetic", "kind_of_order_is_decided_in_this_method": false, "net_moment_μB_per_formula_unit": 0.0, "formation_energy_with_spin_orbit_eV_per_atom": -1.718, "band_gap_with_spin_orbit_eV": 0.9, "dimensions_of_bonding": 2, "is_polar": false, "nearest_neighbours_Å": {"Cr–F": 1.81, "Hg–O": 2.02}, "neighbours": {"Hg1": "2 O at 2.02 Å (180° apart)", "Hg2": "2 O at 2.04 Å (180° apart) and 4 F (2 at 2.56 and 2 at 2.76 Å) [2 more F at 3.13 Å]", "Cr": "6 F (2 at 1.81 and 4 at 1.84 Å) [CrF₆ octahedron]", "O": "3 Hg (1 at 2.02 and 2 at 2.04 Å)", "F1": "1 Cr at 1.81 Å and 2 Hg at 2.56 Å", "F2": "1 Cr at 1.84 Å and 2 Hg at 2.76 and 2.83 Å"}, "shortest_distances_of_other_pairs_Å": {"Hg–Hg": 3.39, "Hg–Cr": 3.65}, "lowest_mixture_of_other_formulas": [{"formula": "Hg2OF2", "space_group": "Cmcm", "share_of_atoms": 0.625, "formation_energy_eV_per_atom": -1.202, "structure_is_from": "our own calculations"}, {"formula": "CrF3", "space_group": "R-3c", "share_of_atoms": 0.333, "formation_energy_eV_per_atom": -3.045, "structure_is_from": "the Materials Project"}, {"formula": "O2", "share_of_atoms": 0.042}], "energy_above_that_mixture_meV_per_atom": 44}, "notes_on_the_results": {"notes": ["The lowest orders that were compared lie within 1 meV per magnetic atom of each other, so in this method the crystal would order only below about 10 K, if at all, unless other pairs of spins couple more strongly.", "Through its 2 O, Hg1 shares corners with 4 Hg (Hg–O–Hg 120°). Through its 2 O and 4 F, Hg2 shares edges with 2 Hg and 2 Cr, and corners with 2 Hg (Hg–O–Hg 120°). Through its 6 F, Cr shares edges with 4 Hg.", "The strongest bonds, judged by their lengths, form layers and separate CrF₆ groups, and the shortest contact between those is F–F at 2.55 Å. That joins two of one kind of part, and not parts of different kinds.", "The formation energy is relative to solid Hg, Cr's fitted energy, O₂'s fitted energy and F₂'s fitted energy.", "The magnetic order is undecided, since the lowest states are too close to rank with confidence.", "The gap depends on the order: in r²SCAN+U+rVV10 and on the same k-points, another state, with a net moment of 2.0 μB per formula unit, has a gap that is 0.23 eV narrower.", "Occupations of the d shells' natural orbitals, out of 1 for each spin, with U = 1 eV on Cr: Cr, majority 0.96 × 2, 0.33 × 2, 0.28 and minority 0.28 × 2, 0.18, 0.15 × 2.", "The electrons with a U may settle in several states, and this is the lowest that a search found in this cell."]}, "run_times": {"relaxation_and_ground_state": ["The learned potential PET-OMat, first guess at the structure, which DFT may not use (12 atoms): 8 s on 4 vCPUs (AMD EPYC).", "r²SCAN+U+rVV10 single point, 7 runs (12 atoms, spin-polarised): from 11 s (48 k-points) to 30 s (72 k-points, light settings) on 4 vCPUs, summing to 2.4 min.", "r²SCAN+U+rVV10 single point, 14 runs (spin-polarised): from 7 s (24 atoms, 18 k-points, light settings) to 37 s (24 atoms, 36 k-points, light settings) on 16 vCPUs (Intel Xeon), summing to 4.6 min.", "r²SCAN+U+rVV10 search for the lowest filling of the orbitals, 2 runs (spin-polarised, light settings): 2.7 min (12 atoms, 16 k-points) and 4.5 min (24 atoms, 8 k-points) on 4 vCPUs (Intel Xeon).", "r²SCAN+U+rVV10 relaxation, 9 runs (spin-polarised): from 40 s (24 atoms, 112 k-points, 2 steps) to 4.4 min (24 atoms, 112 k-points, 10 steps) on 16 vCPUs (Intel Xeon), summing to 20 min.", "r²SCAN+U+rVV10 single point (12 atoms, 60 k-points, light settings): 43 s on 4 vCPUs (Intel Xeon).", "r²SCAN+U+rVV10 single point with band energies, 3 runs (24 atoms, spin-polarised): from 20 s (36 k-points, bands at 14 k-points) to 2.3 min (112 k-points, bands at 203 k-points) on 16 vCPUs (Intel Xeon), summing to 3.3 min.", "r²SCAN+U+rVV10+SOC single point with band energies (24 atoms, 36 k-points, bands at 14 k-points): 96 s on 16 vCPUs (Intel Xeon).", "Together these used 8.4 vCPU-hours."]}}